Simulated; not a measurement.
{"material": "amorphous Si₇₉Ti₁₆Mg₅ oxide", "nominal_atomic_percent": {"Mg": 1.69, "O": 66.1, "Si": 26.78, "Ti": 5.42}, "how_its_cells_were_made": "The learned potential PET-MAD-S 1.6 cooled 6 melts of about 101 atoms (starting temperature 4100 to 4500 K) at 90 to 99 K/ps, with its pressure corrected to DFT's, to 45% of their starting temperature, and then to 300 K in a few ps. VASP, in r²SCAN+rVV10 without spin, then relaxed each glass's atoms and volume at 0 K. Springs kept the hot anions from pairing. So fast a quench leaves more disorder than a real glass has, and the composition may really crystallise or unmix.", "cell": "Number 6 of 6. One cell's values scatter about the glass's.", "atoms_in_the_cell": {"Mg": 1, "O": 67, "Si": 27, "Ti": 6}, "structure": {"method": "A learned potential's quench, last relaxed in r²SCAN+rVV10 by our DFT code.", "cubic_cell_side_angstrom": 11.419, "positions_angstrom": {"Mg": [[4.66, 3.06, 0.57]], "O": [[8.3, 9.84, 1.48], [5.91, 10.73, 2.21], [10.64, 7.85, 4.62], [4.18, 0.88, 3.53], [4.63, 6.5, 0.12], [7.47, 0.82, 6.72], [3.51, 5.36, 6.22], [2.53, 6.77, 8.42], [5.31, 3.45, 7.77], [0.07, 6.26, 2.8], [6.86, 9.67, 6.84], [7.31, 5.13, 8.71], [9.04, 6.88, 2.73], [1.41, 0.93, 0.9], [8.38, 0.77, 2.46], [3.5, 1.37, 10.83], [8.02, 2.6, 0.22], [11.18, 6.49, 8.72], [4.38, 11.08, 9.1], [5.72, 3.61, 10.37], [8.55, 3.1, 5.85], [6.78, 5.82, 3.7], [6.07, 8.71, 0.53], [6.3, 5.36, 6.17], [9.92, 1.74, 7.51], [6.83, 8.28, 2.92], [9.75, 1.0, 10.12], [6.37, 11.11, 4.63], [4.87, 11.36, 6.65], [6.96, 7.16, 10.21], [0.95, 8.55, 7.57], [2.26, 2.42, 4.44], [0.65, 3.73, 2.76], [9.39, 9.26, 6.39], [2.12, 5.59, 1.39], [0.18, 1.29, 3.27], [1.04, 1.57, 9.68], [3.61, 8.52, 9.93], [10.06, 4.62, 7.15], [5.18, 6.87, 8.37], [1.88, 10.61, 10.42], [5.97, 2.3, 1.86], [9.6, 10.18, 3.86], [4.17, 9.73, 4.03], [7.75, 7.5, 5.43], [4.09, 10.42, 0.2], [2.3, 10.87, 7.25], [7.93, 7.5, 7.94], [10.66, 2.3, 0.97], [3.98, 8.97, 7.47], [11.2, 3.11, 5.19], [7.69, 2.69, 8.5], [4.72, 3.17, 4.73], [3.55, 3.17, 2.2], [2.69, 7.7, 5.06], [1.02, 6.17, 6.39], [3.96, 7.42, 2.78], [9.79, 5.26, 4.65], [7.04, 6.29, 1.17], [10.61, 11.08, 1.57], [5.21, 7.52, 5.1], [11.25, 10.75, 8.14], [2.31, 8.47, 0.7], [6.11, 0.59, 11.04], [0.27, 10.12, 5.59], [2.14, 5.35, 4.07], [9.94, 4.2, 9.93]], "Si": [[5.1, 11.01, 3.63], [2.34, 6.15, 5.44], [6.12, 7.14, 0.15], [0.0, 1.06, 1.67], [0.88, 10.08, 7.1], [9.91, 3.99, 5.64], [10.34, 9.38, 5.05], [3.82, 7.76, 8.53], [1.03, 6.97, 7.81], [3.86, 10.58, 7.64], [1.93, 0.8, 10.8], [6.77, 9.43, 1.78], [6.42, 11.12, 6.24], [9.24, 10.84, 2.4], [7.46, 6.8, 2.62], [10.24, 6.55, 3.75], [8.37, 2.09, 7.14], [4.65, 0.16, 10.62], [6.49, 6.54, 5.11], [6.75, 6.67, 8.72], [0.75, 2.64, 3.96], [7.99, 8.53, 6.65], [1.27, 5.19, 2.72], [3.71, 2.46, 3.61], [4.02, 8.14, 4.23], [2.91, 9.49, 11.02], [6.42, 3.65, 8.97]], "Ti": [[9.71, 5.38, 8.68], [9.6, 2.62, 10.98], [10.93, 0.95, 8.8], [7.08, 1.28, 1.16], [4.89, 4.19, 6.19], [3.23, 6.98, 1.21]]}}, "density": {"method": "The volume that VASP's r²SCAN+rVV10 gave after the learned potential's quench.", "known_error": "It was 4% from the measured density (root mean square) in 45 oxide glasses and dense films.", "g_per_cm3": 2.39}, "thermal_conductivity": {"method": "Calculated by the harmonic theory of Allen and Feldman, in r²SCAN+rVV10 without spin, by our plane-wave PAW DFT code. That relaxed the cell's atoms again at its volume, to 0.003 eV/Å, and found its force constants by perturbation theory, at 500 eV and Γ. They were interpolated to 4×4×4 wavevectors, with the long-ranged forces of the Born charges. A mode's diffusivity sums its couplings to the others by the heat flux, and we gave that sum's delta function a Gaussian's standard deviation of 1.4 meV, which is four spacings of the lower half of the modes. The modes have Bose–Einstein statistics, and the structure is frozen at every temperature. Anharmonicity, the long free paths of sound waves, any electrons' heat and a film's interfaces are left out.", "known_error": "It usually reads low, and it failed its check on films. For about 55 bulk oxide glasses at room temperature, it gave a median 0.8 of the measured value, and 0.65 to 1.1 for eight in ten. About a quarter of those were measured as diffusivities, which we multiplied by our own heat capacities. For 19 oxide and nitride films the median was 0.8 too, but that range was 0.5 to 1.6, and it predicted the changes between one laboratory's films no better than assuming none. In–Zn and In–Ga–Zn oxides read 0.45 to 0.75, and no oxide of Hf or Zr could be checked. Other temperatures are nearly unchecked, and the cold values can be much lower still, as Si₃N₄'s was at 100 K.", "at_300_k_w_per_m_k": 0.812, "along_x_y_and_z_at_300_k_w_per_m_k": [0.837, 0.815, 0.783], "by_temperature_w_per_m_k": {"100 K": 0.418, "150 K": 0.573, "200 K": 0.678, "250 K": 0.754, "300 K": 0.812, "400 K": 0.892, "500 K": 0.943, "600 K": 0.977}}, "dielectric_response": {"method": "Perturbation theory in r²SCAN+rVV10 by our DFT code, on a shifted 2×2×2 mesh, with the ions' part from the harmonic modes at Γ. One soft mode can dominate that part in a cell.", "known_error": "These weren't themselves checked against measurements. In 356 oxide cells both constants were a median 2% above those of a method in VASP, whose static constant erred by about 25% against measured oxides. That one was 1.6 to 1.8 times too high for five of nine films with much La or Zr, and only 0.4 to 0.6 of the four highest measured constants, those of Nb₂O₅, SrTa₂O₆, LaLuO₃ and a bismuth borate.", "electronic_dielectric_constant": 2.45, "static_dielectric_constant": 4.94, "mean_born_charges_e": {"Mg": 2.18, "O": -1.71, "Si": 3.35, "Ti": 3.69}}, "run_times": ["r²SCAN+rVV10 relaxation, perturbation theory with a field and Allen–Feldman sums in our DFT code (101 atoms): 487 s on 16 vCPUs (AMD EPYC)."]}